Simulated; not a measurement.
{"formula": "InGa3O6", "space_group": "Cm", "property": "point defect", "of": {"defect": "Si on Ga's site", "site": ["Ga", "2a", 0.2506, 0, 0.656]}, "method": {"name": "r²SCAN supercell at one k-point, searched from several starting structures in PBEsol, corrected for its size, and set against HSE06's band edges", "program": "VASP 6.6.1, with our DFT code for the band edges and the permittivity, and pydefect 0.10.1 for the correction", "known_error": "Twenty donors' levels were 0.15 eV from measured ones on average, but the seven deeper than 0.1 eV were 0.4 off and the worst 1.4; formation energies were 0.5 eV off for Schottky and Frenkel pairs, nearly all in halides, and a like calculation of neutral oxygen vacancies was 0.8 eV off."}, "notes": ["Charges from +1 to −1 were calculated, in a supercell of 90 atoms whose images lie 9.5 Å apart. There, at one mean-value k-point, away from Γ, VASP relaxed twelve defect structures with PBEsol, and then, with r²SCAN, the best at each charge that the defect held. A relaxation stops, often at its first step in the second functional, once it is predicted to gain under 4 meV more in the first or 8 meV in the second, and that gain is counted. One that runs out of steps may have up to 50 meV left. The size correction (after Kumagai and Oba) uses a static permittivity of 10.1 to 19.0 by axis. Of three sites it is on the one that is lowest at a charge of +1, by 0.08 and 0.18 eV in PBEsol. Its other charges were started only there, and on another site its levels may differ.", "Only the nearest neighbours are listed, so longer bonds may be left out.", "The remaining notes are on the crystal's structure and ground state.", "The gap of an oxide of Zn, Cd, In or tetravalent Sn in r²SCAN is often half the real one."], "caution": "Some of these results are doubtful; see the notes after them.", "values": {"stable_charges": null, "transition_levels": null, "formation_energy_with_fermi_level_at_valence_band_top_eV": null, "formation_energy_with_fermi_level_in_mid_gap_eV": null}, "structure": {"cell": {"a": 11.506, "b": 3.174, "c": 6.763, "beta": 109.02}, "sites": [["In", "2a", 0, 0, 0], ["Ga", "2a", 0.2506, 0, 0.656], ["Ga", "2a", 0.4943, 0, 0.5226], ["Ga", "2a", 0.7876, 0, 0.2452], ["O", "2a", 0.3602, 0, 0.9164], ["O", "2a", 0.3065, 0, 0.4133], ["O", "2a", 0.6669, 0, 0.5822], ["O", "2a", 0.6329, 0, 0.074], ["O", "2a", 0.9572, 0, 0.291], ["O", "2a", 0.9924, 0, 0.6826]], "relaxed_in": "r²SCAN", "starting_structure": "a calculated one from the Alexandria database"}, "ground_state": {"method": "r²SCAN", "program": "our DFT code", "energy_above_hull_meV_per_atom": 96, "magnetic_order": "none"}, "notes_on_the_results": {"notes": ["The band edges are HSE06's, by our DFT code, 3.3 eV apart. Aligned by the mean electrostatic potential, HSE06's valence-band top lies 0.72 eV below r²SCAN's, and its conduction-band bottom 0.29 eV above r²SCAN's, whose gap is 2.33 eV with the supercell's settings. Unless it is said below, a deep level stays put while those edges move, so its depth changes by that edge's shift.", "The defect's levels aren't settled, since at a charge of −1 the whole cell rearranged. Started from the same rearrangement, the perfect supercell falls by 0.48 eV in PBEsol, so at the search's rough settings the crystal itself isn't stable.", "The study goes on without counting those runs of the defect, so none of the numbers below is settled. That leaves no calculated state at a charge of −1, though one there may be stable. It may lie far lower, so any formation energy below may be far too high, and any charge beyond those that were calculated is a guess. As the Fermi level rises through the gap, the defect's charge goes from +1 to 0. (+1/0) is shallow: no deeper state of its electron was found, and a hydrogen-like model with a calculated band mass of 0.25 free-electron masses binds it by roughly 0.019 eV.", "At a charge of +1, it has 4 O at 1.60 to 1.70 Å, where Ga had 4 O at 1.80 to 1.95 Å.", "Formation energy, not settled: −0.79 eV with the Fermi level in mid-gap (−2.46 eV at the valence-band top and 0.86 eV at the conduction-band bottom), under the conditions of growth that favour the defect most, with chemical potentials, counted from the elements at 0 K, of −3.00 eV for Si and −0.59 eV for Ga, in equilibrium with solid Ga₂O₃ from the Materials Project, solid InGaO₃ from the Materials Project, solid InO from Alexandria and solid In₂Si₂O₇ from the Materials Project. Where the energy is below zero, the defect would form until it had moved the Fermi level. These energies put the crystal 96 meV per atom above its competing phases of other formulas, so it is taken as level with them, which narrows the chemical potentials' range or fixes them.", "At a charge of −1 at least one starting structure didn't settle, or rearranged the whole cell, and is left out. At a charge of −1 the extra electrons spread widely from each of the search's usual starting structures that settled in PBEsol, whose conduction band lies too low. So four distorted starting structures were relaxed again at a k-point where that band lies 1.08 eV higher. The lowest structure that kept those electrons localised is the best at that charge back at the usual k-point, but its distortion reaches too far for this cell. A DX centre isn't ruled out.", "These further numbers aren't settled. A state at a charge of −1 isn't counted, since the whole cell rearranged. If it is counted, then by r²SCAN's own states, at +1 and −1, (+1/−1) lies 0.03 eV below the conduction-band bottom. A rearranged cell's energy may include the 0.48 eV that the perfect supercell gains too.", "The remaining notes are on the crystal's structure and ground state.", "The crystal's relaxation moved far from the starting structure."]}, "run_times": {"this_property": ["Our DFT code, r²SCAN single point (10 atoms, 96 k-points): 8 s on 4 vCPUs (AMD EPYC).", "Our DFT code, HSE06 single point with band energies (10 atoms, 96 k-points, bands at 3 k-points): 15 min on 16 vCPUs (AMD EPYC).", "Our DFT code, r²SCAN single point with band energies (10 atoms, 225 k-points, bands at 4 k-points): 11 s on 4 vCPUs (AMD EPYC).", "Our DFT code, r²SCAN DFPT Γ-point phonons, permittivity and Born charges with their ground state (10 atoms, 135 k-points, further k-points of its own for the field's response): 41 s on 16 vCPUs (AMD EPYC).", "pydefect, finite-size charge corrections, 13 runs: 2 to 3 s each on 4 vCPUs, summing to 35 s.", "Its runs, timed or not, include those on the perfect crystal, and any on an element, but not those behind its hull of competing phases."]}}